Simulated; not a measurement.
{"title": "HF breaking the Si–O back bond of (*O)₂SiF₂, with NH₃ as the proton's relay, on amorphous SiO₂ with 1.4 free OH per nm² (after 1 HF), at site 2", "sort": "cleavage of a back bond", "process": "chemical etching, by neutral molecules or atoms in a vacuum, with no ions, light or solvent", "equation": "(*O)₂SiF₂ + HF(g) + NH₃(g) → (*O)SiF₃ + *OH + NH₃(g)", "notation": "A star marks an atom that is bound to the rest of the solid, a dot a dangling bond, and (g) one molecule or atom in the gas.", "surface": "amorphous SiO₂ with 1.4 free OH per nm². On the reacting Si atom, F took the place of OH. The surface had already been through (*O)₃SiF + HF(g) → (*O)₂SiF₂ + *OH. Each earlier step gave the lowest such product that a search found, whatever its barrier. The values are those of this slab's site 2 alone, and a glass's other sites can differ widely, even with the same formula.", "molecules": ["HF, hydrogen fluoride", "NH₃, ammonia"], "series": [{"series": "A molecule breaks one of a surface atom's bonds (the etchant: HF; the surface: amorphous SiO₂ with 1.4 free OH per nm²; the site: 2; the bond: to *O (a back bond); the atom's end groups: F₂; the atom's bonds to the solid: 2; the earlier steps: 1 × HF)", "what_changes": "the proton's relay", "here": "NH₃"}, {"series": "A molecule breaks one of a surface atom's bonds (the etchant: HF; the proton's relay: NH₃; the atom's end groups: F₂; the atom's bonds to the solid: 2; the earlier steps: 1 × HF; the kind of bond: one to the solid)", "what_changes": "the surface and its site, and where an atom has unlike bonds the one that breaks", "here": "amorphous SiO₂ with 1.4 free OH per nm²; site 2; (*O)₂SiF₂; bond to *O (a back bond)"}, {"series": "A molecule breaks one of a surface atom's bonds (the etchant: HF; the proton's relay: NH₃; the surface: amorphous SiO₂ with 1.4 free OH per nm²; the site: 2; the atom's end groups at first: F; the kind of bond: one to the solid; the earlier steps' gas: HF)", "what_changes": "the number of earlier steps on that atom", "here": "1, (*O)₂SiF₂, bond to *O (a back bond)"}], "method": {"slab": "The slab was cut from a glass that the learned potential PET-MAD-S 1.6 quenched from the melt, and that r²SCAN+rVV10 relaxed to zero stress. Its lower part is held, and the cut bonds there are capped with H or OH. That potential chose which silanols to condense, and annealed the top, and r²SCAN+rVV10 then chose among several forms. For this record DFT relaxed all but the 34 held atoms of the slab's 96 (Si₂₉H₈O₅₇F₂), in a periodic cell of 12.05 by 12.04 Å at 91° (1.45 nm²) that is 25 Å high. The cell's sides and the held atoms' places were set beforehand, with our DFT code, another plane-wave PAW code.", "dft": "Plane-wave PAW DFT in VASP 6.6.1, with a cutoff of 500 eV, the Γ point alone, Gaussian smearing of 0.01 eV and a dipole correction. Each gas is one molecule in a box, at the same cutoff. The PAW datasets are VASP's F_GW_new, H_GW, N_GW_new, O_GW_new and Si, whose projectors are applied in real space on slabs. Structures were converged on r²SCAN+rVV10's own forces, to 0.03 eV/Å unless a doubt says otherwise, by our optimiser, in which a learned potential only chooses the next point. Each energy is then a single point from a fresh start, with its total moment held at a whole number. Where a closed shell on a slab had orbitals that polarise easily, or a narrow gap, a start with opposed moments was tried too, and a triplet if that won, if the gap was narrow or, in r²SCAN+rVV10, if one atom had filled and empty levels close together. A molecule with a small gap was tried at other total moments. Other methods began from r²SCAN+rVV10's moments, and on a slab kept an open shell's total. The lowest state is given, and that search can miss a lower one. The values in HSE06-D3(BJ), rev-vdW-DF2 and RPBE are such single points on r²SCAN+rVV10's structures, and not those methods' own minima or saddles. RPBE has no dispersion term, so can put a state that dispersion binds, as it does a large adsorbed molecule, far too high. Short launches in RPBE start each run, seed its spins, and print the charges of r²SCAN+rVV10's orbitals, which they then hold still. Their energies and forces, of which VASP can warn, aren't used. HSE06's exact exchange is on VASP's coarser grid (PRECFOCK = Fast), which by an estimate puts about 1% of such cases off by 0.02 to 0.05 eV, or over 10% of a small value.", "search": "Paths were searched with the potential PET-MAD (PET-MAD-S 1.6, learned from r²SCAN without spin), with D3(BJ) added. From 2 choices of reacting atoms it relaxed 171 poses with the bonds half made, tried to climb from 23 of them to saddles, and drove the bonds from 16 other starts, and found 11 paths, repeats included. 8 of the lowest paths were then tried in DFT. The record gives one that runs downhill from the gas if there is one, and otherwise the lowest, preferring those without side reactions. A lower path, or another reaction altogether, may exist. Any barrier between the gas and the path's start wasn't searched for in DFT. Beside those counts, a second search from 35 new starts, with another learned potential, offered DFT two further paths. The path that is given came from it. The lowest product was also sought by a second search, from new starts. Adsorbed forms were then sought again, by 234 relaxations on PET-MAD, this time also keeping those in which a proton passes to a base. DFT relaxed none of the new forms.", "clusters": "A value “on a cluster” is the slab's in HSE06-D3(BJ), plus the named method's less HSE06-D3(BJ)'s on H18F3NO7Si5, which is cut from each structure around the reacting atoms, with H on its 14 cut bonds. A gas is its own cluster. Those runs are PySCF's, all-electron and scalar-relativistic (X2C), with density fitting and no counterpoise correction. The functionals are in x2c-TZVPPall with added diffuse functions, and the VV10 and rVV10 terms are evaluated on densities that were converged without them. Whatever the cluster leaves out, such as most of a molecule's binding by dispersion, stays the hybrid's. As a test of the cut, the change from r²SCAN+rVV10 to HSE06-D3(BJ) in the reaction energy differs by 0.00 eV between cluster and slab, or 1% of that value. In six steps of deposition, ωB97M-V's values on a cluster lay a mean 0.07 eV (6%) from its values on the whole slab in our DFT code, mostly binding more, and 0.19 eV (25%) for one adsorption.", "zero_point_terms": "They are harmonic, from the vibrations of 12 atoms at and around the reacting bonds, with all the others held. DFT's are from central differences of 0.03 Å, which soften the turning of an X–H, so that a free H₂'s or HF's reads up to about 200i cm⁻¹. "}, "known_errors": ["Where 17 saddles from the same search were set against experiments, mostly for small molecules on silicon and metals, r²SCAN+rVV10's energy from the gas was off by 0.38 eV on average (70% of their mean size), and too low in 16. Against seven measured activation energies of eliminations from silanes, halodisilanes and germanes in the gas, r²SCAN+rVV10 with zero-point terms was off by 0.18 eV on average (8%), and missed our mark on the changes between like reactions (0.28 eV off, or about 100% of their mean size). On those molecules ωB97M-V (7%) and CCSD(T) (5%) met our marks. The highest step of one atom's removal didn't predict the measured activation energies of eight whole etches of Si and SiO₂, and missed our mark. Three of those, all by halogens or their atoms, had a stage for which no path to a stable product was found, and the other five were off by 0.8 eV on average (about 80%). These checks, and any counts of repeated searches, are from calculations in our DFT code, another code. The quickest 26 of 28 steps that were searched afresh in both codes had the same sort of outcome, though in one a search found only a part of the path. Their r²SCAN+rVV10 barriers and other energies differed by a mean 0.018 eV (under 2%), and by at most 0.05 eV but for two reaction energies (0.13 and 0.28 eV), whose searches probably found different products. The other 2 weren't compared.", "In a random 44 steps with a whole barrier, a harder search from another seed moved that by a mean 0.04 eV (3%), and lowered no highest saddle by over 0.05 eV, but in two it found only a barrier 0.3 or 0.5 eV (5 or 48%) higher. Of eight with a partial or stray path, it lowered one by 1.05 eV (75% of those barriers' mean). Of 11 with no barrier, it gave a saddle in one. ", "Energies are electronic ones, extrapolated to no smearing, with no zero-point, thermal or entropy terms and no spin–orbit coupling. They hold for this slab and coverage, and the slab's size wasn't varied for this case.", "A lower adsorbed form may still lie nearby. ", "A surface that earlier steps prepared may not be in its lowest form. "], "doubts": ["This is one patch of 1.5 nm² of one glass, whose sites differ from each other and from other patches'. It has strained small rings, and hollows about 5 Å deep. Its two silanols are a vicinal pair, with no hydrogen bond. One top Si is strongly flattened, and may be unusually reactive.", "Some of these results are doubtful; see the notes after them."], "reacting_bonds": {"mechanism_searched": "The reacting Si atom gains F, and the O atom from which it parts gains H. The proton goes by way of NH₃, which takes it and gives up one of its own.", "site_and_mechanism": "by a relay", "bonds_to_form": ["Si72–F97", "N99–H98", "O70–H100"], "bonds_to_break": ["F97–H98", "N99–H100", "Si72–O70"]}, "outcome": "No saddle was found. The path rose to a shallow minimum 0.41 eV above its start. So as far as it was followed, the step needs only the rise to the products apart. The rest of the way to the gas wasn't calculated.", "values": [{"quantity": "rise with no saddle", "definition": "The energy of the products apart less that of the path's start. r²SCAN+rVV10 found no saddle on the way. The other methods didn't test for one. In r²SCAN+rVV10 its surface after the step lies 0.15 eV above the lowest product found, so a better way to the gas may need up to that much less.", "eV": {"r²SCAN+rVV10": 1.11, "HSE06-D3(BJ)": 1.06, "rev-vdW-DF2": 1.1, "RPBE": 0.29, "ωB97M-V on a cluster": 1.02}, "agreement": "The slab's 3 methods with dispersion span 0.05 eV, or 5% of r²SCAN+rVV10's value.", "zero_point_term_to_add_eV": {"r²SCAN+rVV10": -0.18}}, {"quantity": "reaction energy", "definition": "The energy of the products apart less that of the reactants apart. It's negative where the step releases energy. The surface after was relaxed from this path's end, and may not be in its lowest form.", "eV": {"r²SCAN+rVV10": -0.42, "HSE06-D3(BJ)": -0.33, "rev-vdW-DF2": -0.32, "RPBE": -0.12, "ωB97M-V on a cluster": -0.36}, "agreement": "The slab's 3 methods with dispersion agree on the sign, and span 0.10 eV, or 24% of r²SCAN+rVV10's value. RPBE, without dispersion, has the same sign as r²SCAN+rVV10.", "zero_point_term_to_add_eV": {"r²SCAN+rVV10": 0.08}}, {"quantity": "reaction energy to the lowest product found", "definition": "The same equation's energy, to the lowest product of a separate search over sites and conformers, which a learned potential proposed and DFT relaxed. No path to that product was calculated. This case's series take this value. Its route or site: by a relay. In it O60 is bonded to H100 and Si46; Si72 is bonded to F94, F95, F97 and O70; F97 is bonded to Si72; H100 is bonded to O60.", "eV": {"r²SCAN+rVV10": -0.57, "HSE06-D3(BJ)": -0.55, "rev-vdW-DF2": -0.57, "RPBE": -0.59}, "agreement": "The slab's 3 methods with dispersion agree on the sign, and span 0.02 eV, or 4% of r²SCAN+rVV10's value. RPBE, without dispersion, has the same sign as r²SCAN+rVV10."}, {"quantity": "reaction energy before anything leaves", "definition": "The energy of the path's end less that of the reactants apart.", "eV": {"r²SCAN+rVV10": -1.12, "HSE06-D3(BJ)": -1.0, "rev-vdW-DF2": -1.01, "RPBE": -0.4, "ωB97M-V on a cluster": -0.98}, "agreement": "The slab's 3 methods with dispersion agree on the sign, and span 0.12 eV, or 11% of r²SCAN+rVV10's value. RPBE, without dispersion, has the same sign as r²SCAN+rVV10.", "zero_point_term_to_add_eV": {"r²SCAN+rVV10": 0.18}}, {"quantity": "desorption energy of what leaves", "definition": "The energy of the products apart less that of the path's end. It includes the surface's relaxation afterwards, and no barrier to it was searched for. In r²SCAN+rVV10 its surface after the step lies 0.15 eV above the lowest product found, so a better way to the gas may need up to that much less.", "eV": {"r²SCAN+rVV10": 0.7, "HSE06-D3(BJ)": 0.67, "rev-vdW-DF2": 0.69, "RPBE": 0.28, "ωB97M-V on a cluster": 0.62}, "agreement": "The slab's 3 methods with dispersion agree on the sign, and span 0.03 eV, or 4% of r²SCAN+rVV10's value. RPBE, without dispersion, has the same sign as r²SCAN+rVV10.", "zero_point_term_to_add_eV": {"r²SCAN+rVV10": -0.1}}], "states": {"about": "All of these are r²SCAN+rVV10's, unless a key names another method. An atom's number is its place in the cell, and a bonded neighbour is any atom within about 1.3 times the sum of the covalent radii, which at a saddle can be a mere contact. Energies count from the surface before the step, with any arriving gas far away. Stiff vibrations are the harmonic ones above 1300 cm⁻¹, of the atoms around the reacting bonds alone. A slab's gap and edges are those of the whole thin slab at its k-points, surface states and underside included, so they aren't the material's own. Where a molecule has no bound empty level, its LUMO is a state of its box. The dipole is the whole cell's, and is positive where its positive end is on top. Bader's charges are from VASP's smooth valence density, in basins that critic2 found, and in tests lay up to 0.23 e from those of our DFT code (about 6% of Si's, and 10% of H's). ", "in_order": [{"state": "the surface before the step", "is": "a minimum", "lengths_Å": {"Si72–O70": 1.6}, "bonded_neighbours_Å": {"O70": "Si72 1.60, Si79 1.64", "Si72": "F94 1.58, F95 1.58, O60 1.59, O70 1.60"}, "bader_charges_e": {"O70": -1.61, "Si72": 3.27}, "gap_eV": {"r²SCAN+rVV10": 5.88, "HSE06-D3(BJ)": 7.01}, "band_edges_from_the_vacuum_eV": {"r²SCAN+rVV10": {"highest_filled": -8.13, "lowest_empty": -2.26}, "HSE06-D3(BJ)": {"highest_filled": -9.08, "lowest_empty": -2.07}}, "dipole_e_Å": -0.67, "angles_deg": {"Si72–O70–Si79": 126}}, {"state": "the first arriving gas", "is": "a molecule of HF", "lengths_Å": {"F97–H98": 0.92}, "stiff_vibrations_per_cm": [4055], "bonded_neighbours_Å": {"F97": "H98 0.92", "H98": "F97 0.92"}, "bader_charges_e": {"F97": -0.77, "H98": 0.77}, "homo_lumo_gap_eV": {"r²SCAN+rVV10": 9.72, "HSE06-D3(BJ)": 10.73}}, {"state": "the second arriving gas", "is": "a molecule of NH₃", "lengths_Å": {"N99–H100": 1.01}, "stiff_vibrations_per_cm": [1663, 1665, 3449, 3570, 3574], "bonded_neighbours_Å": {"N99": "H101 1.01, H100 1.01, H102 1.01", "H100": "N99 1.01"}, "bader_charges_e": {"N99": -1.23, "H100": 0.41}, "homo_lumo_gap_eV": {"r²SCAN+rVV10": 6.21, "HSE06-D3(BJ)": 6.75}}, {"state": "the path's start", "is": "a minimum", "energy_eV": -1.53, "lengths_Å": {"Si72–F97": 1.64, "N99–H98": 1.02, "O70–H100": 1.63, "F97–H98": 2.49, "N99–H100": 1.06, "Si72–O70": 1.78}, "bonded_neighbours_Å": {"O70": "Si79 1.61, Si72 1.78", "Si72": "F95 1.63, F97 1.64, F94 1.67, O60 1.65, O70 1.78", "F97": "Si72 1.64", "H98": "N99 1.02", "N99": "H102 1.02, H98 1.02, H101 1.04, H100 1.06", "H100": "N99 1.06"}, "bader_charges_e": {"O70": -1.6, "Si72": 3.29, "F97": -0.85, "H98": 0.5, "N99": -1.3, "H100": 0.6, "sum over the atoms from the gas": 0.02}, "gap_eV": {"r²SCAN+rVV10": 5.76, "HSE06-D3(BJ)": 6.87}, "dipole_e_Å": -0.37, "other_bonds_since_the_reactants": "O50–Si71 formed"}, {"state": "the path's end", "is": "a minimum", "energy_eV": -1.12, "lengths_Å": {"Si72–F97": 1.57, "N99–H98": 1.01, "O70–H100": 1.03, "F97–H98": 2.91, "N99–H100": 1.58, "Si72–O70": 2.62}, "stiff_vibrations_per_cm": [1332, 1644, 1661, 2491, 3433, 3549, 3581], "bonded_neighbours_Å": {"O70": "H100 1.03, Si79 1.61", "Si72": "F97 1.57, F95 1.57, F94 1.59, O60 1.60", "F97": "Si72 1.57", "H98": "N99 1.01", "N99": "H102 1.01, H98 1.01, H101 1.02", "H100": "O70 1.03"}, "bader_charges_e": {"O70": -1.51, "Si72": 3.28, "F97": -0.84, "H98": 0.44, "N99": -1.26, "H100": 0.67}, "gap_eV": {"r²SCAN+rVV10": 5.71, "HSE06-D3(BJ)": 6.74}, "dipole_e_Å": -0.35}, {"state": "the surface after the step", "is": "a minimum", "lengths_Å": {"Si72–F97": 1.57, "O70–H100": 0.96, "Si72–O70": 2.83}, "stiff_vibrations_per_cm": [3825], "bonded_neighbours_Å": {"O70": "H100 0.96, Si79 1.63", "Si72": "F97 1.57, F95 1.57, F94 1.58, O60 1.60", "F97": "Si72 1.57", "H100": "O70 0.96"}, "bader_charges_e": {"O70": -1.47, "Si72": 3.28, "F97": -0.83, "H100": 0.68}, "gap_eV": {"r²SCAN+rVV10": 5.97, "HSE06-D3(BJ)": 7.09}, "band_edges_from_the_vacuum_eV": {"r²SCAN+rVV10": {"highest_filled": -8.14, "lowest_empty": -2.18}, "HSE06-D3(BJ)": {"highest_filled": -9.08, "lowest_empty": -1.99}}, "dipole_e_Å": -0.59}, {"state": "the leaving gas", "is": "a molecule of NH₃", "lengths_Å": {"N99–H98": 1.01}, "stiff_vibrations_per_cm": [1661, 1662, 3443, 3564, 3565], "bonded_neighbours_Å": {"H98": "N99 1.01", "N99": "H102 1.01, H101 1.01, H98 1.01"}, "bader_charges_e": {"H98": 0.39, "N99": -1.2}, "homo_lumo_gap_eV": {"r²SCAN+rVV10": 6.21, "HSE06-D3(BJ)": 6.76}}]}, "structures": {"about": "Positions in Å of the reacting groups and the atoms that hold them, with the vacuum along +z. The minima and saddles are r²SCAN+rVV10's. The slab is periodic in its plane, so two bonded atoms may be printed a cell apart.", "the path's start": "O60 8.07 6.04 13.12; O70 9.69 7.04 14.84; Si72 8.12 6.21 14.76; Si79 11.22 6.55 14.87; F94 6.62 5.52 15.03; F95 8.80 4.90 15.46; F97 7.50 7.58 15.40; H98 8.73 9.25 16.77; N99 9.19 9.47 15.89; H100 9.44 8.54 15.43; H101 8.54 10.00 15.29; H102 10.03 10.02 16.04", "the path's end": "O60 7.98 6.03 13.11; O70 9.84 7.38 14.79; Si72 7.56 6.09 14.66; Si79 11.29 6.70 14.96; F94 6.14 5.41 14.81; F95 8.50 5.19 15.55; F97 7.29 7.51 15.29; H98 8.75 9.07 17.27; N99 9.23 9.34 16.42; H100 9.62 8.14 15.46; H101 8.59 9.90 15.86; H102 10.02 9.92 16.67"}, "notes_on_the_results": {"doubts": ["The path's start is a minimum at -1.53 eV in r²SCAN+rVV10, in which F97–H98 parted already. No saddle was located for that, and the path covers only the way on from there."]}, "run_times": ["search for the lowest product with the learned potential PET-MAD and D3(BJ), 3 runs (96 to 102 atoms): 531 to 675 s each on 16 vCPUs (AMD EPYC).", "relaxations with the learned potential PET-MAD and D3(BJ) (96 atoms): 519 s on 8 vCPUs (AMD EPYC).", "search for the step's paths with the learned potential PET-MAD and D3(BJ) (102 atoms): 5,267 s on 16 vCPUs (AMD EPYC).", "starts for a second search with the learned potential PET-MAD and D3(BJ) (102 atoms): 485 s on 8 vCPUs (AMD EPYC).", "searches for saddles and their ends with a learned potential, and not DFT (102 atoms): 118 s on one shared H100.", "single points on a second search's paths with the learned potential PET-MAD and D3(BJ) (102 atoms): 331 s on 4 vCPUs (AMD EPYC).", "first guesses at the step's saddles with the learned potential PET-MAD and D3(BJ) (98 atoms): 391 s on 16 vCPUs (AMD EPYC).", "relaxations with a learned potential, and not DFT (98 atoms): 53 s on one shared H100.", "checks of the proposed structures with the learned potential PET-MAD and D3(BJ) (98 atoms): 25 s on 8 vCPUs (Intel Xeon).", "search for adsorbed complexes with the learned potential PET-MAD and D3(BJ), 2 runs (102 atoms): 678 to 686 s each on 16 vCPUs (Intel Xeon).", "single points of a molecule or a capped cluster in HSE06-D3(BJ), ωB97M-V, r²SCAN+rVV10, in a triple-zeta basis, in PySCF, 4 runs (28 to 34 atoms): 268 to 435 s each on 16 vCPUs (AMD EPYC).", "single points of a molecule or a capped cluster in HSE06-D3(BJ), ωB97M-V, r²SCAN+rVV10, in a triple-zeta basis, in PySCF, 3 runs (2 to 4 atoms): 8 to 16 s each on 8 vCPUs (AMD EPYC)."]}